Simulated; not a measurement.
{"formula": "Y3Bi", "space_group": "P4_2/n", "property": "Bader charges", "method": {"name": "r²SCAN+rVV10, with Bader's analysis of the density", "program": "our DFT code", "known_error": "In our tests on over 100 crystals, our DFT code's and VASP's mean charges of an element differed by 0.01 e in the median, and by about 0.3 e at most, in perchlorates, where our DFT code's match a calculation with all the electrons."}, "notes": ["Sites are numbered by element in the order of the structure's list, and are given only where an element's atoms differ by 0.05 e or more.", "A Bader charge is not an oxidation state: in a salt it's usually smaller, and in an alloy it also counts how the atoms share the space.", "Our own script averages the atoms' charges, and gives any maximum of the density on a bond between two like atoms of a non-metal or metalloid to those atoms.", "Electrons between the atoms, as in an electride, count as an atom's unless the density has a maximum there.", "The values leave out spin–orbit coupling."], "caution": "The crystal's structure or ground state is in some doubt; see the notes after the results.", "structure": {"origin_choice": 2, "cell": {"a": 12.543, "c": 6.28}, "sites": [["Y", "8g", 0.0353, 0.5709, 0.2342], ["Y", "8g", 0.1045, 0.2208, 0.0373], ["Y", "8g", 0.1426, 0.6657, 0.7147], ["Bi", "8g", 0.0507, 0.2105, 0.5425]], "relaxed_in": "r²SCAN+rVV10", "starting_structure": "a calculated one from the Alexandria database"}, "values": {"mean_charges_e": {"Y": 0.75, "Bi": -2.21}, "charges_of_unlike_sites_e": {"Y1": 0.47, "Y2": 1.07, "Y3": 0.69}, "mean_basin_volumes_Å3": {"Y": 26.5, "Bi": 43.8}, "electrons_outside_the_atoms_per_formula_unit": 0.03}, "ground_state": {"method": "r²SCAN+rVV10", "program": "our DFT code", "energy_above_hull_meV_per_atom": 24, "magnetic_order": "antiferromagnetic", "kind_of_order_is_decided_in_this_method": false}, "notes_on_the_results": {"notes": ["The density has maxima away from the nuclei, whose 0.03 electrons per formula unit belong to no atom.", "The remaining notes are on the crystal's structure and ground state.", "The magnetic order is undecided, since the lowest states are too close to rank with confidence. DFT often gives a metal weak moments that the real one lacks, so this one's may not be real."]}, "run_times": {"this_property": ["Our DFT code, r²SCAN+rVV10 single point with Bader charges (64 atoms, 45 k-points, spin-polarised): 12 min on 16 vCPUs (Intel Xeon)."]}}